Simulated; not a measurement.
{"title": "A matched pair for the selective deposition of Mo: MoOCl₄, with no inhibitor, on Mo(110) and on La₂O₃", "precursor": "MoOCl₄ [tetrachlorooxomolybdenum]", "co-reactant": "H₂ [hydrogen]", "series": ["Selective deposition: each precursor, with no inhibitor, on two surfaces. The first is bare Mo(110), and the second is hydroxylated hexagonal La₂O₃(0001), with 10.0 OH per nm²", "Selective deposition: MoOCl₄ [tetrachlorooxomolybdenum], with no inhibitor, on two surfaces. The first is bare Mo(110), and the second is each member in turn"], "method": "Plane-wave PAW DFT, on periodic slabs. Learned potentials quenched any glass and proposed the poses and paths, and r²SCAN+rVV10 refined the lowest, so it gives the structures, bond lengths and charges. The other functionals' energies are single points on those structures, with hybrids only where the slab has a gap. A lower pose or path may exist, and only a few sorts of first reaction were searched.", "known_errors": "Such calculations failed our test of whether they predict a measured selectivity. A kinetic rule, which we fixed beforehand, turned their energies into a call of growth on one surface, on the other, or with no selectivity. It was right for 22 of 50 published cases (44%), where always saying “no selectivity” is right for 25. Of the 25 selective cases it got 6 and had 3 backwards, and it called 9 of the other 25 selective. Where all the functionals agreed it was right for 19 of 38. On 24 further cases it got 11, as does that same guess. This tests the slabs, the energies and that rule together, and says nothing of any one energy's accuracy. The simpler comparisons of rates that are given here weren't tested themselves, and neither they nor the methods' agreement should be read as a forecast of whether or where a film grows. Each surface is one small, ideal patch, which is taken to stay as it is. A rate is that of the most reactive site that was found, however scarce, so a face with few such sites can seem as reactive as one with many. Steps, grain boundaries, dirt, later reactions, the precursor's decomposition in the gas and the growth of nuclei are left out, so a ratio of first steps' rates isn't a film's selectivity. This method's transition states missed our check against measurements: r²SCAN+rVV10 put 18 of 19, mostly of small molecules on silicon and metals, lower against the gas than experiments do, and was off by 0.38 eV on average (76% of their mean size, or 3.7 decades in a rate at 250 °C), and rev-vdW-DF2 by 0.30 eV (59%). A second check judged r²SCAN+rVV10's mean errors by pass marks that we fixed beforehand. Its measurements are mostly of small molecules, and its desorptions mostly of weakly bound ones, near 200 K. The 55 free-energy barriers to desorption from metals were 22% off, mostly too high, which passes, but is no better than guessing one value for all (rev-vdW-DF2 was 30% off, mostly too low, and misses). Without Au and Ag r²SCAN+rVV10's error is 32%, which would miss. The 31 on bare oxides and graphite were 18% off, which passes (rev-vdW-DF2 was 29% off, and misses). The 20 prefactors of desorption were 1.5 decades off, mostly too high, which only just passes, but is no better than guessing one value for all. The 16 free-energy barriers to a first reaction on metals were 26% off, mostly too low, which misses (rev-vdW-DF2 was 26% off, mostly too low, and misses). The 14 free-energy barriers to a layer's decomposition on metals were 51% off, mostly too high, which misses, and is no better than guessing one value for all (rev-vdW-DF2 was 50% off, and misses). The worst was four times too high, in a perfect layer that left its fragments no free site, and 3 more layers gave no value. The 10 chances that a precursor reacts at a collision were 4.2 decades off, too high in 8, which misses, and is no better than guessing one value for all (rev-vdW-DF2 was 4.0 decades off, too high in 8, and misses). About half of those references are our estimates from the dose that saturates a face, whereas the calculation is for its best site. The 12 chances that H₂ or CH₄ reacts at a collision with a metal were 1.6 decades off, too high in 12, which passes (rev-vdW-DF2 was 1.0 decades off, too high in 10, and passes). The 43 full layers' densities were 27% off, which misses. On metals the outcome was right for 42 of 43 molecules that react on heating, and 18 of 27 that leave whole, which misses. Another 5 of its slowest cases hadn't ended. No rate was checked for a precursor of Mo, Ru or Hf, on a native oxide, or for any precursor on a layer. The La₂O₃ slab isn't in its lowest form. The values here count from the slab as it was prepared, unless they say otherwise. We didn't test whether a state has taken a lower form.", "definitions": "Energies are electronic ones, in eV, with no zero-point term. A binding energy, a top and a reaction energy count from the surface and the molecule apart, and are negative where they lie lower. A reaction's top is its highest saddle, or what stands in for one, and its products may lie higher still. Its barrier is that top above the whole molecule's bound state, as it's given. No barrier was searched between that state and the gas or a path's start, so the desorption barrier is taken as the binding's size. A reaction's values are those of the site where its path was followed, and its product may lie lower at another. A table of the fastest reaction's rates takes each method's own fastest at each temperature. A star marks what is bound to the surface, and ·H a molecule or ligand that has taken up a hydrogen.", "rates": {"about": "Rates are by transition-state theory, from each named method's energies on r²SCAN+rVV10's structures, with a value for each temperature. The spread is the range of the methods' logarithms. rev-vdW-DF2 and optB88-vdW are close kin, so their agreement shows little. Gases are ideal, with their translation, rigid rotation, symmetry number and spin. Calculated vibrations are r²SCAN+rVV10's harmonic ones, of the whole molecule and of the surface's light atoms that it engages. A small imaginary one counts as real, and any under 50 cm⁻¹ is raised to that. Estimated vibrations come from a rule of ours, which turns a gas's rigid motions into soft vibrations and is fitted to calculated ones, so their prefactors are only typical ones. On 919 calculated states, most of them outside that fit, it misses the free energy's thermal part by 12% on average (about 13-fold in a rate at 280 °C), and by far more with bulky ligands, so it's shifted to match a like calculated state where there is one. Every site is taken to cover 0.2 nm², to match the calculated one, to ignore its neighbours and to trap each molecule that strikes it while it's empty. Desorption follows from that by detailed balance. “At once” marks a constant over kT/h, about 10¹³ s⁻¹, where this theory fails and no spread is given. A reaction's rate is how fast an unreacted site is converted for good, if that were its only reaction. A product can fall back until its by-product leaves, or until a further step uses it up, which is assumed to take a second. Only the time that a site spends unreacted is counted, so a rate can exceed that step's. An H atom that splits off an arriving molecule on a metal is assumed not to return. The rate includes the wait for a molecule, so it can't exceed the collisions, and methods that all reach that limit may still differ on the barrier. Tunnelling, other conformers and a weakly bound molecule's free gliding are left out, so the spread isn't the whole error. These are single steps on an ideal face, and not rates of growth.", "celsius": [250, 400, 550], "pressures_Pa": {"precursor": 10, "co-reactant": 100}}, "surfaces": {"Mo(110)": {"is": "bare Mo(110)", "work_function_eV": {"r²SCAN+rVV10": 4.74}}, "La₂O₃": {"is": "hydroxylated hexagonal La₂O₃(0001), with 10.0 OH per nm²", "note": "The ending has many forms. This is the lowest that a search found in this cell, and an adsorbate may bring about a lower one.", "slab's_band_edges_from_the_vacuum_eV": {"r²SCAN+rVV10": {"highest_filled": -4.61, "lowest_empty": -0.85}, "HSE06-D3(BJ)": {"highest_filled": -5.22, "lowest_empty": -0.83}}}}, "precursor_on_the_clean_surfaces": {"Mo(110)": {"cell": "1.12 nm², 64 atoms before the gas, 3×3 k-points and 540 eV", "doubts": ["Some of these results are doubtful; see the notes after them."], "whole_molecule": "No adsorbed state in which it stays whole is given.", "fastest_reaction_by_r²SCAN+rVV10_at_400_C": {"equation": "MoOCl₄ → MoOCl₃* + Cl*", "doubts": ["Some of these results are doubtful; see the notes after them."], "sort": "scission of its Mo–Cl bond", "bader_charge_of_the_gas's_atoms_at_its_end_e": -2.13, "reaction_energy_eV": {"r²SCAN+rVV10": -7.1, "rev-vdW-DF2": -6.48, "optB88-vdW": -6.42, "spread": "0.68 eV (10%)"}, "vibrations": "calculated", "notes_on_the_results": {"doubts": ["No barrier was found on the path to its product, so its rate is an upper limit."]}}, "log10_rate_of_the_fastest_reaction_per_site_per_second": {"r²SCAN+rVV10": [4.2, 4.1, 4.1], "rev-vdW-DF2": [4.2, 4.1, 4.1], "optB88-vdW": [4.2, 4.1, 4.1], "spread": [0.0, 0.0, 0.0]}, "other_reactions": [{"equation": "MoOCl₄ → MoCl₄* + O*", "doubts": ["Some of these results are doubtful; see the notes after them."], "r²SCAN+rVV10": {"reaction_energy_eV": -8.04}, "notes_on_the_results": {"doubts": ["Its saddle is DFT's version of a proposed path's top, and wasn't joined to the reactants and the product, so a higher one may lie on the way.", "Its reaction energy is that of a lower form of the product, to which no way was calculated."]}}], "notes_on_the_results": {"doubts": ["No bound state of the whole molecule was found.", "The search for poses also met a reacted state (MoOCl₄ → MoOCl* + Cl* + Cl* + Cl*) at about -8.4 eV in r²SCAN+rVV10, below the bound molecule and every product on the surface that is given. No path to it is given, so the molecule may be held more firmly than these values and rates suggest."]}}}, "co_reactant_on_the_clean_surface": {"Mo(110)": {"cell": "1.12 nm², 64 atoms before the gas, 3×3 k-points and 510 eV", "whole_molecule": {"held_by": "2 bonds between its H and the face's Mo", "shortest_distances_Å": {"its H to the face's Mo": 1.88}, "its_most_stretched_bond": "H–H, by 17%", "bader_charge_of_the_bound_molecule_e": -0.17, "binding_energy_eV": {"r²SCAN+rVV10": -0.5, "rev-vdW-DF2": -0.4, "optB88-vdW": -0.35, "spread": "0.15 eV (30%)"}, "vibrations": "calculated", "desorption": {"log10_prefactor_per_second_at_400_C": 14.4, "log10_rate_constant_per_second": {"r²SCAN+rVV10": [10.2, 11.2, 11.7], "rev-vdW-DF2": [11.1, 11.9, 12.3], "optB88-vdW": [11.6, 12.3, 12.6], "spread": [1.4, 1.1, 0.9]}}}, "fastest_reaction_by_r²SCAN+rVV10_at_400_C": {"equation": "H₂ → H* + H*", "doubts": ["Some of these results are doubtful; see the notes after them."], "sort": "scission of its H–H bond", "lengths_at_its_top_Å": {"H–H, parting": 1.06}, "bader_charge_of_the_gas's_atoms_at_its_end_e": -0.98, "barrier_eV": {"r²SCAN+rVV10": 0.05, "rev-vdW-DF2": 0.07, "optB88-vdW": 0.08, "spread": "0.03 eV"}, "top_eV": {"r²SCAN+rVV10": -0.45, "rev-vdW-DF2": -0.34, "optB88-vdW": -0.27, "spread": "0.18 eV (40%)"}, "reaction_energy_eV": {"r²SCAN+rVV10": -1.62, "rev-vdW-DF2": -1.41, "optB88-vdW": -1.33, "spread": "0.29 eV (18%)"}, "vibrations": "calculated", "log10_prefactor_per_second_at_400_C": 13.0, "notes_on_the_results": {"doubts": ["By r²SCAN+rVV10 at 400 °C its H could return within a second, so its rate holds only if that H is carried off."]}}, "log10_rate_of_the_fastest_reaction_per_site_per_second": {"r²SCAN+rVV10": [6.2, 6.2, 6.1], "rev-vdW-DF2": [6.2, 6.1, 6.0], "optB88-vdW": [6.2, 6.0, 5.9], "spread": [0.0, 0.2, 0.2]}}}, "run_times": {"about": "Measured hours of all the calculations that this pair draws on, most of which other records share. A card is a GPU.", "programs": ["dft", "dft", "PET-MAD-S 1.6.0", "simple-dftd3 1.7"], "r²SCAN+rVV10": {"core_hours": 611.84, "card_hours": 0.03}, "rev-vdW-DF2": {"core_hours": 23.95}, "optB88-vdW": {"core_hours": 24.98}, "HSE06-D3(BJ)": {"core_hours": 42.82}, "ωB97M-V": {"core_hours": 50.89}, "searches, and other runs": {"core_hours": 111.74, "card_hours": 0.14}}}